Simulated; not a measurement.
{"property": "XPS core-level shifts at a defect", "host": "crystalline InGaZnO₄, with Ga and Zn ordered in rows", "formula": "InGaZnO4", "space_group": "P2/m", "defect": "Si on a site of Ga next to an interstitial O", "symbol": "Si_Ga–O_i(+1)", "charge": 1, "series": ["Core-level shifts of Si in crystalline InGaZnO₄, with Ga and Zn ordered in rows", "Core-level shifts of the host's atoms around a guest on a site of Ga next to an interstitial O in crystalline InGaZnO₄, with Ga and Zn ordered in rows"], "method": "Every value is calculated by DFT, and not measured, in the plane-wave PAW program VASP 6.6.1. The cell has 168 sites, on a lattice from r²SCAN in our DFT code, with one mean-value k-point, a cutoff of 410 eV, a finer grid for the density than usual and the PAW files Ga_d_GW, In_d, O, Si_GW and Zn. The start is the lowest state of this charge in an earlier search of many sites, shapes and spins, in r²SCAN and HSE06. Its relaxation is in the meta-GGA r²SCAN, as a closed shell. That state's bonds, charges and core levels are used to choose at most three atoms, within 5.5 Å of the defect. On that structure, r²SCAN, the screened hybrid HSE06 and the GGA PBEsol give each one's binding energy as the difference of two total energies (ΔSCF), without and with a whole core hole. Its electron leaves the cell, the valence electrons relax, and the atoms and the other core electrons are held. The hole has no spin, and there is no spin–orbit coupling. Such an energy holds a constant of the PAW file, so only its shift is given, from a reference in the same supercell. Our own code aligns each cell with the perfect one by its far atoms' core levels, and takes out the potential of a charged defect's images, as Kumagai and Oba's point charges (Phys. Rev. B 89, 195205) in the crystal's calculated static permittivity. Bader charges are from critic2, with the smooth valence density summed in the whole density's basins, so they can differ from all-electron ones. The warm-ups start from neutral atoms' density, which in a charged cell draws a harmless warning from VASP's mixer (BRMIX).", "definitions": "A positive shift is to a higher binding energy. It's that between two peaks of one sample, with one Fermi level, in the limit of few defects. A defect that moves the Fermi level also moves all the peaks together, which isn't counted. A charged defect's own potential is counted, with no screening by free carriers or by a nearby defect of the other sign. The initial-state part is from the Kohn–Sham core level in the ground state, and the screening part is the rest, which is negative where the electrons screen the hole better than at the reference. The final state is the one that an SCF with a closed shell reached, and there are no satellites, widths or intensities. Few atoms lie beside a dilute defect, so a shift doesn't show that its peak could be seen. A small v is a vacancy.", "lab_check": "This method missed its lab check, whose mark was a mean miss of 25%. On 36 shifts of a host's atom with one or two known bonds changed, r²SCAN's mean miss was 0.63 eV, or 56% of the measured shifts' mean size (59% in HSE06 and 52% in PBEsol). Of the 34 that were measured at 0.3 eV or more, it gave 33 the right sign and 1 almost no shift, but it gave the smaller shift of Si–H in silicon the wrong sign. All are lines of O, C, Si, Ge or As, so no metal's line was checked, and none was measured at a lone defect in a bulk crystal. They are of the same bond at a surface, at an interface or in a film, where its strain, screening and charge differ. Our shift was too large in 13 of the 14 where our defect was charged (mostly O–H), and too small in 15 of the 22 where it was neutral. On 6 shifts between two forms of a guest, mostly in heavily doped or implanted samples, r²SCAN's mean miss was 2.55 eV (89%), with every sign right. Most of that miss is from two shifts in SiO₂ between forms of opposite charge, which it made about 2.5 times too large.", "known_error": "In our tests in r²SCAN, a cell about twice as large moved 35 shifts at 16 charged defects by a mean 0.02 eV (1.5% of their mean size) and at most 0.08, and 12 shifts at 6 neutral ones by a mean 0.04 eV (6%) and at most 0.15, at a deep defect in silicon. A cutoff of 600 eV with harder PAW files for the light elements moved 20 shifts by a mean 0.01 eV (0.7%). Like atoms' core levels in the perfect cells differ by up to 0.04 eV, and mostly by under 0.01, so a shift of under 0.1 eV means little. Searching 61 defects again, with three times the random moves, found a lower state at 7 of their 183 stable charges (4%).", "notes": ["In our tests on a few gas molecules, the frozen core of this PAW file for Si made Si 2p shifts about 10% larger than all-electron ΔSCF's in PySCF with bonds to F or Cl, and about 20% with bonds to O."], "lines": [{"line": "Si 2p", "atom": "Si2", "which": "the defect's own Si", "neighbours_in_r²SCAN": "5 O at 1.70 to 1.81 Å", "Bader_charge_in_r²SCAN_e": 3.21, "against": "the line of Si_Ga(+1) in the same crystal", "shift_eV": {"r²SCAN": 0.25, "HSE06": 0.25, "PBEsol": 0.24}, "agreement_between_methods": "The three methods agree on the sign. They span 0.01 eV, or 4% of their mean size.", "parts_in_r²SCAN_eV": {"initial_state": 0.37, "screening": -0.12}, "alignment_and_images_included_in_r²SCAN_eV": 0.03, "reference_sites_in_r²SCAN": [{"neighbours": "4 O at 1.64 to 1.67 Å", "Bader_charge_e": 3.2}]}, {"line": "O 1s", "atom": "O1", "which": "part of the defect itself, on no site of O's own or sharing one", "neighbours_in_r²SCAN": "1 O at 1.44 Å, 1 Si at 1.76 Å and 1 In at 2.26 Å", "Bader_charge_in_r²SCAN_e": -0.83, "against": "the mean line of O's sites in the perfect crystal", "shift_eV": {"r²SCAN": 2.55, "HSE06": 2.66, "PBEsol": 2.42}, "agreement_between_methods": "The three methods agree on the sign. They span 0.24 eV, or 9% of their mean size.", "parts_in_r²SCAN_eV": {"initial_state": 2.02, "screening": 0.53}, "alignment_and_images_included_in_r²SCAN_eV": 0.31, "reference_sites_in_r²SCAN": [{"share": 0.25, "neighbours": "2 Ga at 1.88 to 2.15 Å and 2 Zn at 1.97 to 1.98 Å", "Bader_charge_e": -1.3, "shift_from_the_mean_eV": 0.07}, {"share": 0.25, "neighbours": "2 Ga at 1.89 to 1.90 Å and 2 Zn at 1.99 to 2.34 Å", "Bader_charge_e": -1.3, "shift_from_the_mean_eV": 0.27}, {"share": 0.25, "neighbours": "1 Zn at 1.98 Å and 3 In at 2.15 to 2.17 Å", "Bader_charge_e": -1.28, "shift_from_the_mean_eV": -0.24}, {"share": 0.25, "neighbours": "1 Ga at 1.94 Å and 3 In at 2.21 to 2.23 Å", "Bader_charge_e": -1.3, "shift_from_the_mean_eV": -0.1}]}, {"line": "Zn 2p", "atom": "Zn14", "which": "of the Zn at and around the defect, the one with the largest initial-state shift, which is on or near a site of its own, 3.1 Å from the nearest part of the defect", "neighbours_in_r²SCAN": "5 O at 1.94 to 2.41 Å", "Bader_charge_in_r²SCAN_e": 1.33, "against": "the line of Zn in the perfect crystal", "shift_eV": {"r²SCAN": 0.51, "HSE06": 0.52, "PBEsol": 0.49}, "agreement_between_methods": "The three methods agree on the sign. They span 0.03 eV, or 6% of their mean size.", "parts_in_r²SCAN_eV": {"initial_state": 0.51, "screening": 0.0}, "alignment_and_images_included_in_r²SCAN_eV": 0.29, "reference_sites_in_r²SCAN": [{"neighbours": "5 O at 1.97 to 2.34 Å", "Bader_charge_e": 1.33}]}], "structure_in_r²SCAN": {"shape": "One Si lies 0.33 Å from a 5-fold site of Ga, with 5 O at 1.70 to 1.81 Å. One O lies 0.78 Å from a 4-fold site of O, with 1 O at 1.44 Å, 1 Si at 1.76 Å and 1 In at 2.26 Å. Those two atoms are 1.76 Å apart. The site of O that holds O and O is of kind 4 of 4, which has 1 Ga at 1.94 Å and 3 In at 2.21 to 2.23 Å in the perfect crystal.", "largest_force_eV_per_Å": 0.03, "triplet_above_the_closed_shell_at_this_structure_and_k_point_eV": 2.61, "nearest_and_most_shifted_atoms": {"columns": "atom, x, y and z (Å from the defect's middle), Bader charge (e), and initial-state shift (eV; Ga 2p, In 3d, O 1s, Si 2p and Zn 2p) from its own site in the perfect crystal, or for one of the defect's own atoms from its reference", "rows": ["O1 -0.188 -0.107 -0.851 -0.83 +2.02", "Si2 0.188 0.107 0.851 +3.21 +0.37", "O3 0.914 0.527 -1.535 -0.68 +1.56", "O4 1.682 -0.700 0.773 -1.47 +0.63", "O5 0.238 1.805 0.776 -1.47 +0.63", "O6 -1.280 -0.740 1.023 -1.45 +0.71", "O7 0.247 0.140 2.663 -1.42 +0.92", "In8 -1.431 -0.831 -2.598 +1.96 +0.32", "Ga9 -1.392 -0.806 3.100 +1.93 +0.45", "O10 -3.049 0.118 -1.519 -1.28 +0.25", "O11 -1.415 -2.716 -1.531 -1.28 +0.26", "In12 0.352 2.189 -2.718 +1.95 +0.17", "In13 2.070 -0.791 -2.720 +1.95 +0.17", "Zn14 0.333 2.107 3.164 +1.33 +0.51", "Zn15 1.989 -0.768 3.168 +1.33 +0.51", "Zn16 -1.380 -2.688 0.446 +1.34 +0.47"]}, "references": {"Si_Ga(+1)": "One Si lies 0.30 Å from a 5-fold site of Ga, with 4 O at 1.64 to 1.67 Å."}, "primitive_cell_Å": ["6.6346 0.0248 0.0275", "-1.6479 2.8543 0.0000", "1.6985 0.9806 8.6074"], "supercell_matrix": [[-2, -3, 1], [0, 3, -1], [-1, -3, -1]], "nearest_image_Å": 13.2}, "run_times": ["r²SCAN relaxation in VASP, with core levels and a triplet's single point, 2 runs (168 to 169 atoms): 1,553 to 2,700 s each on 16 vCPUs (AMD EPYC, Intel Xeon).", "r²SCAN relaxation of the perfect cell in VASP, with core levels (168 atoms): 1,183 s on 16 vCPUs (AMD EPYC).", "r²SCAN single point in VASP, and its Bader charges in critic2, 3 runs (168 to 169 atoms): 743 to 1,030 s each on 16 vCPUs (AMD EPYC).", "r²SCAN single points without a core hole and with each, in VASP, from a semilocal warm-up, 4 runs (168 to 169 atoms): 1,094 to 2,516 s each on 16 vCPUs (AMD EPYC).", "HSE06 single point without a core hole, in VASP, from a semilocal warm-up, 3 runs (168 to 169 atoms): 2,686 to 3,777 s each on 16 vCPUs (AMD EPYC, Intel Xeon).", "HSE06 single point with a core hole, in VASP, from a semilocal warm-up, 9 runs (168 to 169 atoms): 2,647 to 3,979 s each on 16 vCPUs (AMD EPYC, Intel Xeon).", "PBEsol single points without a core hole and with each, in VASP, from a semilocal warm-up, 4 runs (168 to 169 atoms): 739 to 3,202 s each on 16 vCPUs (AMD EPYC).", "PBEsol single point without a core hole, in VASP, from a semilocal warm-up (168 atoms): 293 s on 16 vCPUs (AMD EPYC)."]}